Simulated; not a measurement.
{"formula": "MoOBr3", "space_group": "P2_1/c", "property": "a calculation that gave no result", "of": {"calculation": "magnetocrystalline anisotropy", "settings": {"functional": "r2SCAN", "self-consistent": false}}, "method": {"name": "magnetocrystalline anisotropy, for the crystal as relaxed in r²SCAN+U+rVV10 (U = 2.7 eV on Mo)", "program": "dft"}, "notes": ["The remaining notes are on the crystal's structure and ground state.", "r²SCAN+U+rVV10 can choose the wrong magnetic order, or give one to a crystal that really has none.", "A U can give moments to a compound with one d electron that really has none, as it does the metal SrVO₃, and VO₂, whose ions really pair."], "caution": "The crystal's structure or ground state is in some doubt; see the notes after the results.", "structure": {"cell": {"a": 3.872, "b": 11.466, "c": 12.081, "beta": 108.4}, "sites": [["Mo", "4e", 0.2001, 0.1188, 0.1188], ["O", "4e", 0.3644, 0.6113, 0.3887], ["Br", "4e", 0.1073, 0.6092, 0.6092], ["Br", "4e", 0.1125, 0.1699, 0.61], ["Br", "4e", 0.3298, 0.1101, 0.3302]], "relaxed_in": "r²SCAN+U+rVV10 (U = 2.7 eV on Mo)", "starting_structure": "a calculated one from the Materials Project"}, "ground_state": {"method": "r²SCAN+U+rVV10", "program": "dft", "energy_above_hull_meV_per_atom": 17, "magnetic_order": "antiferromagnetic", "kind_of_order_is_decided_in_this_method": false}, "notes_on_the_results": {"notes": ["The anisotropy is not settled, since second variation couldn't be solved, and self-consistent runs alone aren't made for an order of so low a symmetry. The finest k-mesh has 32 points, with a smearing of 0.05 eV.", "The remaining notes are on the crystal's structure and ground state.", "The magnetic order is undecided, since the lowest states are too close to rank with confidence.", "The gap depends on the order: in r²SCAN+U+rVV10 and on the same k-points, another state, with a net moment of 1.0 μB per formula unit, has a gap that is 0.39 eV narrower.", "A U works against bonds between atoms of Mo or W, and favours moments in their place. In this crystal, atoms of Mo or W have moments, and their polyhedra share edges or faces. Not all such neighbours really bond. But if these do, their moments, their couplings and the gap may be false, and a form with shorter bonds may be more stable. An oxide may also seem much more stable than it is: of 36 with such moments, the U lowered the energy above the hull in 28, and by over 100 meV per atom in 11.", "The gap in r²SCAN+U+rVV10 may be too narrow, but a U on Mo or W can also open a gap in a crystal that is really a metal."]}, "run_times": {"this_calculation": ["r²SCAN single point with force-theorem magnetic anisotropy, stopped by an error (20 atoms, 20 k-points, spin-polarised): 47 s on 16 vCPUs (Intel Xeon).", "r²SCAN single point, 2 runs (20 atoms, spin-polarised): 19 s (20 k-points) and 39 s (32 k-points) on 16 vCPUs (Intel Xeon).", "pymatgen, Ewald sums of magnetic dipoles: 1 s on 4 vCPUs (AMD EPYC).", "Together these used 28 vCPU-minutes."]}}